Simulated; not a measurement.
{"formula": "GdAuOSe", "space_group": "Cmme", "property": "band gap", "method": {"name": "HSE06, without phonons or spin–orbit coupling, but for the values that name the coupling", "program": "dft", "known_error": "In our tests on 150 semiconductors to which it gave 1 to 4 eV, HSE06 missed the measured gap by 0.3 eV on average, and was up to about 1 eV too narrow in ionic ones."}, "notes": ["HSE06's band edges were sought on its k-mesh, at points where the ground state's bands lie at or near their edges, and where its own levels pointed to a narrower gap. So a place that symmetry doesn't fix is usually taken from those bands, and is only rough.", "That is with the moments along c, and is only an estimate, since a magnet's band edges may be other states in the two methods.", "Coordinates of k are in the reciprocal axes of the conventional cell.", "The remaining notes are on the crystal's structure and ground state.", "r²SCAN can choose the wrong magnetic order, or give one to a crystal that really has none."], "values": {"band_gap_eV": 1.36, "gap_type": "indirect", "valence_top_at": "zone-boundary point k = (0, 0, 0.5)", "conduction_bottom_at": "near k = (0.85, 0, 0)", "least_direct_gap_eV": 1.44, "least_direct_gap_at": "zone-boundary point k = (0, 1, 0)", "band_gap_with_spin_orbit_eV": 1.22}, "structure": {"cell": {"a": 5.643, "b": 5.679, "c": 9.57}, "sites": [["Gd", "4g", 0, 0.25, 0.3824], ["Au", "4e", 0.25, 0.25, 0], ["O", "4b", 0.25, 0, 0.5], ["Se", "4g", 0, 0.25, 0.7818]], "relaxed_in": "r²SCAN", "starting_structure": "a calculated one from the Open Quantum Materials Database"}, "ground_state": {"method": "r²SCAN", "program": "dft", "energy_above_hull_meV_per_atom": 41, "band_gap_eV": 0.92, "band_gap_with_spin_orbit_eV": 0.78, "magnetic_order": "antiferromagnetic"}, "notes_on_the_results": {"notes": ["The gap with spin–orbit coupling is HSE06's, less the 0.14 eV that the coupling takes from the gap in r²SCAN on this structure."]}, "run_times": {"this_property": ["HSE06 single point with band energies (8 atoms, 75 k-points, bands at 7 k-points, spin-polarised): 71 s on 16 vCPUs (Intel Xeon).", "PBEsol+U single point (8 atoms, 16 k-points, spin-polarised): 12 s on 4 vCPUs (Intel Xeon).", "HSE06 single point (8 atoms, 75 k-points, spin-polarised): 35 s on 16 vCPUs (Intel Xeon).", "Together these used 29 vCPU-minutes."]}}